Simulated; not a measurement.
{"formula": "Ga2O3", "crystal": "β-Ga2O3", "space_group": "C2/m", "property": "how much a point defect lowers the lattice thermal conductivity", "of": {"defect": "V on Ga's site", "site": "4i (0.3412, 0, 0.1853)", "charge": 2, "unpaired_electrons": 0, "guest's_distance_from_that_site_in_r²SCAN_Å": 0.12, "masses_amu": {"V": 50.9, "Ga": 69.7}, "1e20_per_cm3_as_percent_of_the_atoms": 0.11}, "series": ["Defects on Ga's site in β-Ga2O3, at a charge of +2, as scatterers of heat", "V on Ga's site in β-Ga2O3, at each charge, as a scatterer of heat", "V on Ga's site in different crystals, at a charge of +2, as a scatterer of heat"], "method": {"programs": "VASP 6.6.1 for the forces, phono3py 4.13 for three-phonon scattering and the Boltzmann equation, FourPhonon 1.3 for four-phonon scattering, and our own scripts for the sum over the three lowest branches, isotope scattering (by Tamura's formula), relaxations, force constants and T-matrix", "steps": ["The defect's spin and starting structure were taken from a separate search of ours in VASP, among several structures. By that search's energies in r²SCAN, set against HSE06's band edges, this is its stable charge for Fermi levels from 0 to 1.43 eV above the valence-band top, in a gap of 4.2 eV.", "It was relaxed in r²SCAN in supercells of 90 and 160 sites, and from r²SCAN's structure in HSE06 and in PBEsol in 90, each at that method's own lattice constants, in a uniform background charge. Its distances and stretching constants are given for the large supercell in r²SCAN, and for the small one in the other two.", "In each of those, force constants were calculated for the guest and its first neighbours, and for any far-moved or spin-bearing atoms and their neighbours, by moves of ±0.02 Å, with symmetry used for equivalent atoms. In r²SCAN's small supercell that was done for the nearest 16 atoms, out to about the second neighbours, and every method takes the outer ones' part from there. In r²SCAN's large supercell it was also done for 4 atoms at the ends of the bonds beyond those that the strain weakens most, and every method takes their part from there. HSE06 and PBEsol take the change from the small supercell to the large one from r²SCAN. Further out, to about 9 Å, the change in the force constants comes from the defect's strain and the pure crystal's third-order constants.", "Each phonon's rate of scattering is the T-matrix's, which holds to all orders for one defect in an endless crystal (after Mingo and others, 2010). It's averaged over the defect's orientations, multiplied by the concentration, and added to the phonon's other rates. A rate that is given for a frequency is a weighted mean over the phonons within about 12% of it, each scaled to it as the fourth power (or within about 20% and as the square, for the pure crystal's). So near a sharp resonance it can be far from the rate at that very frequency. Mass and bonds interfere, so their separate parts don't add up to the whole. A resonance here is a frequency at which one scattering channel's phase shift rises through an odd multiple of π/2, where that channel scatters as strongly as it can. It may be sharp or very broad, and is counted only if the shift goes on by at least 0.1π before it falls back. The shifts are found with the crystal's spectrum smoothed over about 0.2% of its highest frequency, so a resonance that needs a sharper feature of that spectrum, such as a flat band's edge, isn't counted. In 200 tests on coarser grids of frequencies and wavevectors, 96% gave the same result within 3%. In the others the lowest resonance moved by up to 60%, or was found on only one grid.", "The pure crystal was relaxed in each method, at 0 K and with no thermal expansion. HSE06's was relaxed in r²SCAN with the hybrid's change in the forces and stress added, as found in a supercell of 90 atoms.", "Its harmonic force constants come from moving each atom by ±0.02 Å, in r²SCAN in a supercell of 160 atoms. HSE06's and PBEsol's are those, plus the method's own difference from r²SCAN in 90 atoms. Each supercell has one k-point, away from Γ, and a cutoff of 420 eV. The dipoles' long-range part has VASP's Born charges in PBEsol, and the electronic permittivity in r²SCAN from our DFT code. It's multiplied by 1.05 in HSE06 and 0.91 in PBEsol, as fitted to their distant force constants.", "Its third- and fourth-order constants were fitted to the forces in small, randomly shaken supercells, in r²SCAN and in PBEsol. HSE06 has no fit of its own. It takes r²SCAN's, with the third order multiplied by 0.99, the ratio of the two methods' cubic forces in one shaken supercell.", "The conductivity is the lattice's alone, with three-phonon, four-phonon and natural isotope scattering, and is a mean over directions unless one is named. Relaxation times were summed over a mesh of 2,990 wavevectors, except in the three lowest branches, which our own script summed over 6,000 distinct ones that crowd towards Γ. There the three- and four-phonon rates are interpolated, with the three-phonon ones near Γ calculated on meshes two and four times as fine. For longer waves than were calculated, both are taken to fall as the square of the frequency. What the full solution of the Boltzmann equation adds to the relaxation times' result was taken from a mesh of 126 wavevectors, and the tunnelling between branches was added."], "known_error": "This method missed our pass mark against measurements at 300 K. For 11 impurities that give few free carriers, r²SCAN's added thermal resistivity is typically off by a factor of 1.6, either way, where the mark was 1.5. The worst three are off by 2.5 to 3, and the conductivity itself typically by 22%. Of 21 pairs of their samples that differ clearly, 15 are in the right order. A twelfth impurity gave no result. No oxide is in that check. It's much worse for dopants that give free carriers. For five in Si, 3C-SiC and GaN, the measured added resistivity is typically four times r²SCAN's, and can be far more, probably because the carriers' own scattering is left out. So these values aren't those of a crystal with that many free carriers. The change in the force constants is cut off beyond the nearest atoms, in every method alike. Against r²SCAN's own forces for a frozen sound wave, on ten dopants, that put the bonds' part of the scattering off by about 10% in the middle of the acoustic band, and by a typical factor of 1.5 (2.7 at worst) at the lowest frequencies tested, either way. Against published calculations of 12 defects, r²SCAN's added resistivity is within 40% for nine. For three shallow dopants it's about two to four times smaller than theirs, which we haven't explained."}, "results": {"r²SCAN": {"mean_conductivity_at_300_K_without_free_carriers_W_per_m_K": {"pure": 19.0, "1e17 per cm³": 19.0, "1e18 per cm³": 19.0, "1e19 per cm³": 18.5, "1e20 per cm³": 15.5, "1e21 per cm³": 8.73}, "defects_per_cm3_that_lower_it_by": {"a tenth": 4.4e+19, "half": 7.6e+20}, "with_1e20_defects_per_cm3": {"fall_at_300_K_percent": 19, "added_thermal_resistivity_at_300_K_m_K_per_kW": 12, "conductivity_at_300_K_with_part_of_the_scattering_W_per_m_K": {"the change of mass alone": 18.9, "the change of the bonds alone": 15.4}, "other_conductivities_W_per_m_K": {"along a, at 300 K": {"pure": 14.1, "with_defects": 11.9}, "along b, at 300 K": {"pure": 24.5, "with_defects": 19.2}, "across a and b, at 300 K": {"pure": 18.6, "with_defects": 15.4}, "at 200 K": {"pure": 32.5, "with_defects": 23.6}, "at 400 K": {"pure": 13.6, "with_defects": 11.7}, "at 600 K": {"pure": 8.71, "with_defects": 7.92}, "with boundaries that limit free paths to 20 nm, at 300 K": {"pure": 6.17, "with_defects": 5.27}, "with boundaries that limit free paths to 100 nm, at 300 K": {"pure": 10.2, "with_defects": 8.17}, "with boundaries that limit free paths to 1000 nm, at 300 K": {"pure": 15.0, "with_defects": 11.8}}, "below_which_half_of_the_heat_is_carried_by_relaxation_times_at_300_K": {"frequency_THz": {"pure": 2.3}, "free_path_nm": {"pure": 79}}, "mean_scattering_rates_of_phonons_at_300_K_per_ns": {"1 THz": {"by_the_defects": 0.88, "by_their_mass_alone": 0.0057, "by_their_bonds_alone": 0.89, "in_the_pure_crystal": 16}, "1.5 THz": {"by_the_defects": 4.7, "by_their_mass_alone": 0.03, "by_their_bonds_alone": 4.8, "in_the_pure_crystal": 36}, "2 THz": {"by_the_defects": 19, "by_their_mass_alone": 0.11, "by_their_bonds_alone": 21, "in_the_pure_crystal": 63}, "3 THz": {"by_the_defects": 100, "by_their_mass_alone": 0.52, "by_their_bonds_alone": 110, "in_the_pure_crystal": 130}, "4 THz": {"by_the_defects": 84, "by_their_mass_alone": 3.9, "by_their_bonds_alone": 86, "in_the_pure_crystal": 210}, "6 THz": {"by_the_defects": 75, "by_their_mass_alone": 8.8, "by_their_bonds_alone": 72, "in_the_pure_crystal": 320}}}, "lowest_resonance": {"frequency_THz": 3.2}, "the_guest's_neighbours": [{"to": "2 O", "distance_Å": 1.76, "stretching_constant_eV_per_Å2": 16.5}, {"to": "1 O", "distance_Å": 1.87, "stretching_constant_eV_per_Å2": 7.1}, {"to": "1 O", "distance_Å": 1.93, "stretching_constant_eV_per_Å2": 4.2}, {"to": "2 O", "distance_Å": 2.1, "stretching_constant_eV_per_Å2": -0.7}], "Ga's_neighbours_in_the_pure_crystal": [{"to": "3 O", "distance_Å": 1.95, "stretching_constant_eV_per_Å2": 6.1}, {"to": "1 O", "distance_Å": 2.01, "stretching_constant_eV_per_Å2": 3.3}, {"to": "2 O", "distance_Å": 2.08, "stretching_constant_eV_per_Å2": 1.2}], "principal_stiffnesses_against_moving_that_atom_alone_eV_per_Å2": {"V": [24.4, 26.4, 33.9], "Ga in the pure crystal": [13.7, 18.4, 19.8]}}, "HSE06": {"mean_conductivity_at_300_K_without_free_carriers_W_per_m_K": {"pure": 16.4, "1e17 per cm³": 16.4, "1e18 per cm³": 16.4, "1e19 per cm³": 15.9, "1e20 per cm³": 13.2, "1e21 per cm³": 7.32}, "defects_per_cm3_that_lower_it_by": {"a tenth": 3.9e+19, "half": 6.9e+20}, "with_1e20_defects_per_cm3": {"fall_at_300_K_percent": 20, "added_thermal_resistivity_at_300_K_m_K_per_kW": 15, "conductivity_at_300_K_with_part_of_the_scattering_W_per_m_K": {"the change of mass alone": 16.3, "the change of the bonds alone": 13.1}, "other_conductivities_W_per_m_K": {"along a, at 300 K": {"pure": 12.1, "with_defects": 10.0}, "along b, at 300 K": {"pure": 20.9, "with_defects": 16.3}, "across a and b, at 300 K": {"pure": 16.3, "with_defects": 13.2}, "at 200 K": {"pure": 27.7, "with_defects": 19.7}, "at 400 K": {"pure": 11.8, "with_defects": 10.0}, "at 600 K": {"pure": 7.61, "with_defects": 6.87}, "with boundaries that limit free paths to 20 nm, at 300 K": {"pure": 5.65, "with_defects": 4.84}, "with boundaries that limit free paths to 100 nm, at 300 K": {"pure": 9.04, "with_defects": 7.21}, "with boundaries that limit free paths to 1000 nm, at 300 K": {"pure": 13.1, "with_defects": 10.1}}, "below_which_half_of_the_heat_is_carried_by_relaxation_times_at_300_K": {"frequency_THz": {"pure": 2.2}, "free_path_nm": {"pure": 74}}, "mean_scattering_rates_of_phonons_at_300_K_per_ns": {"1 THz": {"by_the_defects": 1.5, "by_their_mass_alone": 0.0056, "by_their_bonds_alone": 1.5, "in_the_pure_crystal": 21}, "1.5 THz": {"by_the_defects": 8.9, "by_their_mass_alone": 0.03, "by_their_bonds_alone": 9.2, "in_the_pure_crystal": 47}, "2 THz": {"by_the_defects": 40, "by_their_mass_alone": 0.11, "by_their_bonds_alone": 43, "in_the_pure_crystal": 82}, "3 THz": {"by_the_defects": 140, "by_their_mass_alone": 0.56, "by_their_bonds_alone": 150, "in_the_pure_crystal": 160}, "4 THz": {"by_the_defects": 93, "by_their_mass_alone": 4.5, "by_their_bonds_alone": 96, "in_the_pure_crystal": 280}, "6 THz": {"by_the_defects": 74, "by_their_mass_alone": 9.5, "by_their_bonds_alone": 71, "in_the_pure_crystal": 380}}}, "lowest_resonance": {"frequency_THz": 2.9}, "the_guest's_neighbours": [{"to": "2 O", "distance_Å": 1.73, "stretching_constant_eV_per_Å2": 19.6}, {"to": "1 O", "distance_Å": 1.87, "stretching_constant_eV_per_Å2": 6.3}, {"to": "1 O", "distance_Å": 1.91, "stretching_constant_eV_per_Å2": 4.6}, {"to": "2 O", "distance_Å": 2.13, "stretching_constant_eV_per_Å2": -1.5}], "Ga's_neighbours_in_the_pure_crystal": [{"to": "2 O", "distance_Å": 1.94, "stretching_constant_eV_per_Å2": 5.8}, {"to": "1 O", "distance_Å": 1.94, "stretching_constant_eV_per_Å2": 5.4}, {"to": "1 O", "distance_Å": 2.01, "stretching_constant_eV_per_Å2": 3.1}, {"to": "2 O", "distance_Å": 2.08, "stretching_constant_eV_per_Å2": 0.8}], "principal_stiffnesses_against_moving_that_atom_alone_eV_per_Å2": {"V": [24.4, 30.8, 38.0], "Ga in the pure crystal": [13.3, 17.4, 19.4]}}, "PBEsol": {"mean_conductivity_at_300_K_without_free_carriers_W_per_m_K": {"pure": 17.2, "1e17 per cm³": 17.2, "1e18 per cm³": 17.2, "1e19 per cm³": 16.7, "1e20 per cm³": 13.9, "1e21 per cm³": 7.77}, "defects_per_cm3_that_lower_it_by": {"a tenth": 4.2e+19, "half": 7.3e+20}, "with_1e20_defects_per_cm3": {"fall_at_300_K_percent": 19, "added_thermal_resistivity_at_300_K_m_K_per_kW": 14, "conductivity_at_300_K_with_part_of_the_scattering_W_per_m_K": {"the change of mass alone": 17.1, "the change of the bonds alone": 13.8}, "other_conductivities_W_per_m_K": {"along a, at 300 K": {"pure": 12.5, "with_defects": 10.5}, "along b, at 300 K": {"pure": 22.4, "with_defects": 17.5}, "across a and b, at 300 K": {"pure": 16.8, "with_defects": 13.8}, "at 200 K": {"pure": 29.1, "with_defects": 20.9}, "at 400 K": {"pure": 12.3, "with_defects": 10.6}, "at 600 K": {"pure": 7.93, "with_defects": 7.18}, "with boundaries that limit free paths to 20 nm, at 300 K": {"pure": 5.83, "with_defects": 4.97}, "with boundaries that limit free paths to 100 nm, at 300 K": {"pure": 9.48, "with_defects": 7.58}, "with boundaries that limit free paths to 1000 nm, at 300 K": {"pure": 13.8, "with_defects": 10.8}}, "below_which_half_of_the_heat_is_carried_by_relaxation_times_at_300_K": {"frequency_THz": {"pure": 2.2}, "free_path_nm": {"pure": 72}}, "mean_scattering_rates_of_phonons_at_300_K_per_ns": {"1 THz": {"by_the_defects": 1.1, "by_their_mass_alone": 0.0066, "by_their_bonds_alone": 1.1, "in_the_pure_crystal": 18}, "1.5 THz": {"by_the_defects": 6.0, "by_their_mass_alone": 0.035, "by_their_bonds_alone": 6.2, "in_the_pure_crystal": 40}, "2 THz": {"by_the_defects": 27, "by_their_mass_alone": 0.13, "by_their_bonds_alone": 30, "in_the_pure_crystal": 70}, "3 THz": {"by_the_defects": 120, "by_their_mass_alone": 0.56, "by_their_bonds_alone": 130, "in_the_pure_crystal": 140}, "4 THz": {"by_the_defects": 82, "by_their_mass_alone": 4.5, "by_their_bonds_alone": 84, "in_the_pure_crystal": 230}, "6 THz": {"by_the_defects": 79, "by_their_mass_alone": 7.0, "by_their_bonds_alone": 77, "in_the_pure_crystal": 350}}}, "lowest_resonance": {"frequency_THz": 3.0}, "the_guest's_neighbours": [{"to": "2 O", "distance_Å": 1.76, "stretching_constant_eV_per_Å2": 16.2}, {"to": "1 O", "distance_Å": 1.87, "stretching_constant_eV_per_Å2": 7.2}, {"to": "1 O", "distance_Å": 1.94, "stretching_constant_eV_per_Å2": 4.1}, {"to": "2 O", "distance_Å": 2.1, "stretching_constant_eV_per_Å2": -0.6}], "Ga's_neighbours_in_the_pure_crystal": [{"to": "3 O", "distance_Å": 1.95, "stretching_constant_eV_per_Å2": 5.7}, {"to": "1 O", "distance_Å": 2.02, "stretching_constant_eV_per_Å2": 3.2}, {"to": "2 O", "distance_Å": 2.08, "stretching_constant_eV_per_Å2": 1.2}], "principal_stiffnesses_against_moving_that_atom_alone_eV_per_Å2": {"V": [23.0, 25.2, 32.5], "Ga in the pure crystal": [12.6, 16.7, 18.4]}}}, "agreement": "At 300 K, 1e20 of these defects per cm³ lower the mean conductivity by 19% in r²SCAN, 20% in HSE06 and 19% in PBEsol. So the methods roughly agree on the added resistivity, whose largest value is 1.26 times the smallest. Beside that of the Ga that it replaces, the guest's mean stiffness is 63% higher in r²SCAN, 86% higher in HSE06 and 69% higher in PBEsol. In every method the change of the bonds alone scatters more than that of mass. The lowest resonance is at 3.2 THz in r²SCAN, 2.9 THz in HSE06 and 3.0 THz in PBEsol.", "structure": {"host": {"cell_in_Å": {"r²SCAN": {"a": 12.276, "b": 3.047, "c": 5.822, "β": 103.8}, "HSE06": {"a": 12.285, "b": 3.042, "c": 5.807, "β": 103.736}, "PBEsol": {"a": 12.273, "b": 3.049, "c": 5.811, "β": 103.733}}, "sites_in_r²SCAN": [["Ga", "4i", 0.0907, 0.0, 0.295], ["Ga", "4i", 0.3412, 0.0, 0.1853], ["O", "4i", 0.1647, 0.0, 0.6094], ["O", "4i", 0.1733, 0.0, 0.0629], ["O", "4i", 0.4963, 0.0, 0.7561]], "starting_structure": "a measured one from the Crystallography Open Database"}, "the_guest's_place_in_r²SCAN_as_fractions_of_the_cell": [0.342, 0.0, 0.206], "nearby_atoms_in_r²SCAN_in_Å_from_the_guest_with_x_along_a_and_y_in_the_plane_of_a_and_b": [["V", 0.0, 0.0, 0.0], ["O", -0.28, -1.38, 1.06], ["O", -0.28, 1.38, 1.06], ["O", 1.86, 0.0, 0.19], ["O", -1.8, 0.0, -0.71], ["O", 0.2, -1.47, -1.48], ["O", 0.2, 1.47, -1.48], ["Ga", 0.04, -3.12, -0.2], ["Ga", 0.04, 3.12, -0.21], ["Ga", -1.7, -1.54, -2.23], ["Ga", -1.7, 1.55, -2.23], ["Ga", -3.26, 0.0, 0.54], ["O", 1.15, 0.0, 3.1], ["Ga", 0.16, -1.52, 2.94], ["Ga", 0.16, 1.53, 2.94], ["Ga", 2.96, -1.54, 0.5], ["Ga", 2.95, 1.54, 0.49]]}, "notes": {"on all the methods": ["These values are for this defect alone, spread at random, with no clusters or precipitates. The higher concentrations may be far more than the crystal can dissolve.", "A charged defect comes with free carriers or with other defects that balance its charge, and their own scattering is left out, as is any heat that carriers conduct. For a shallow dopant, the free carriers can scatter more than the dopant does.", "The charge's pull on the ions is included only within the supercell. In 16 tests in r²SCAN, carrying it on to 11 Å by Coulomb's law typically raised the added resistivity by about 10% (from −4 to +21%), so it's probably a little low here, unless other charges screen that pull. The rates at the lowest frequencies typically rose by half, and at most nearly threefold, while some others fell. In 56 more tests it moved the lowest resonance by over 10% in about a tenth, and at most by a factor of two.", "Spin–orbit coupling is left out.", "In r²SCAN, the added resistivity at 1e20 per cm³ changes by 3.4% without the finest mesh of wavevectors, by relaxation times, and by 29% if the second neighbours' own force constants come from the strain alone. So the change in the bonds reaches far, and some of it probably lies beyond the atoms that were moved.", "One of the pure crystal's shear moduli can be found from its long waves in two ways, which elasticity requires to agree. As speeds of sound, they differ by 8% in r²SCAN, probably from errors in the supercell's most distant force constants. ", "The pure crystal's own force constants and scattering rates were calculated once beforehand, in 1,291 core-hours, which the runs below leave out.", "VASP prints its BRMIX warning once in a charged cell's first, rough run, since that starts from neutral atoms' density. That one is harmless."]}, "run_times": ["r²SCAN relaxation in VASP, 2 runs (90 atoms): 720 to 1,518 s each on 16 vCPUs (AMD EPYC, Intel Xeon).", "r²SCAN force constants in VASP, 5 runs (90 atoms): 2,293 to 3,092 s each on 16 vCPUs (AMD EPYC, Intel Xeon).", "the change in the force constants, and the supercell's stability, 5 runs: 2 s each on 4 vCPUs (AMD EPYC, Intel Xeon).", "r²SCAN relaxation in VASP, 2 runs (160 atoms): 736 to 2,597 s each on 32 vCPUs (AMD EPYC).", "r²SCAN force constants in VASP, 7 runs (160 atoms): 3,238 to 6,066 s each on 32 vCPUs (AMD EPYC, Intel Xeon).", "the T-matrix, and the Boltzmann equation in phono3py, 3 runs: 144 to 184 s each on 16 vCPUs (AMD EPYC, Intel Xeon).", "the scattering's phase shifts, for any resonances, 3 runs: 60 to 73 s each on 16 vCPUs (AMD EPYC).", "HSE06 relaxation in VASP, 2 runs (90 atoms): 756 to 2,402 s each on 32 vCPUs (AMD EPYC).", "HSE06 force constants in VASP, 5 runs (90 atoms): 2,729 to 3,953 s each on 32 vCPUs (AMD EPYC, Intel Xeon).", "PBEsol relaxation in VASP (90 atoms): 374 s on 16 vCPUs (AMD EPYC).", "PBEsol force constants in VASP (90 atoms): 2,804 s on 16 vCPUs (AMD EPYC)."]}